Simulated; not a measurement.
{"guest": "W", "face": "TiSi(210)", "about": "W in place of Si, from the face inwards. That bears on whether it gathers at the face of a growing film of TiSi, or is buried in it. The face was cut from the crystal with a = 6.52, b = 3.63, c = 4.99 Å, with Si and Ti outermost.", "method": "Plane-wave PAW DFT in VASP 6.6.1, with its usual datasets at 450 eV. rev-vdW-DF2 made the structures, from the proposals of the learned potential PET-MAD. RPBE, BEEF-vdW and r²SCAN+rVV10 are single points on those, with all lengths scaled to each one's own lattice. The face is an ideal one, in a small cell with no other defect, and energies are electronic unless they say otherwise. The slab is Ti40Si40, 10.6 Å thick with its lowest 24 atoms held, in a cell of 0.97 nm² by 24 Å. Its k-mesh is 2×2 shifted for structures and 3×4 shifted for energies, which are extrapolated from a Gaussian smearing of 0.2 eV, and have a dipole correction. The slab's runs have no spin, and each state was tested for a magnet from one start in rev-vdW-DF2. Against rev-vdW-DF2's, lengths are +1.0% in RPBE, +0.1% in BEEF-vdW, -0.2% in r²SCAN+rVV10. The guest is counted from solid W, and the atom that it replaces from solid Si, which needn't be in equilibrium with this compound.", "search": "One Si atom was replaced in each of 4 of its planes. At each site, PET-MAD relaxed 32 starts up to 1.5 Å off the site, and DFT the lowest one or two that stayed within 2.4 Å of it and left the other atoms on theirs. Any structure in which whole planes of the film had slid was set aside, even if lower, since these values are for the unfaulted film. The guest may be lower between the atoms, on top of the face, or where a neighbour has filled the site, none of which is sought here, and nor is any barrier.", "known_errors": ["Our check against measurements, mostly quoted ones, had only lone atoms in pure metals, with no halogen and only two on a lattice site. It added the interstitials' zero-point energies. For the deepest H's energy against the enthalpy of solution in the bulk, in 14 cases (H), rev-vdW-DF2 was off by a mean 0.11 eV (24% of their mean size), and by 21% in the changes between them, which met our mark. The first figure is 42% in RPBE, 52% in BEEF-vdW and 23% in r²SCAN+rVV10. For the face's state against the deepest, beside the enthalpy of segregation, in 15 cases (C, S, Si and H), rev-vdW-DF2 was off by a mean 0.29 eV (23% of their mean size), and by 56% in the changes between them, which missed our mark. The first figure is 25% in RPBE, 25% in BEEF-vdW and 30% in r²SCAN+rVV10. Those on a lattice site were off by 0.70 eV (50%) and 0.75 eV (79%), against measurements that we had marked beforehand as weak.", "In random samples, the differences between a case's states and tops moved by a mean 0.01 eV (1% of their mean size) and at most 0.10 eV, in 174 cases, with two more k-points each way in rev-vdW-DF2. Lone atoms' formation energies then moved by a mean 0.01 eV (1% of their mean size) and at most 0.14 eV, in 171 cases. The Bader charges' grid wasn't tested.", "Our DFT code, a second code with its own datasets, differed on the energies between states and tops by a mean 0.02 eV (1% of their mean size) and at most 0.14 eV, in 122 cases, and in r²SCAN+rVV10 by a mean 0.02 eV (1% of their mean size) and at most 0.15 eV, in 122 cases. It didn't repeat the formation energies.", "On lattice sites, a larger slab moved those differences in rev-vdW-DF2 by a mean 0.11 eV (13% of their mean size) and at most 0.53 eV, in 18 cases, and the formation energies by a mean 0.09 eV (5% of their mean size) and at most 0.59 eV, in 20 cases.", "Between the atoms, a larger slab moved those differences in rev-vdW-DF2 by a mean 0.08 eV (4% of their mean size) and at most 0.37 eV, in 9 cases, and the formation energies by a mean 0.05 eV (4% of their mean size) and at most 0.20 eV, in 9 cases.", "With three times the starts, on the same potential, 1 of 119 states and 1 of 15 tops were new or over 0.05 eV lower."], "sites": [{"site_under_the_outermost_atoms_Å": 0.0, "the_guest_lies": "in the site", "formation_energy_eV": {"rev-vdW-DF2": 3.37, "RPBE": 3.38, "BEEF-vdW": 3.41, "r²SCAN+rVV10": 3.78, "range": "0.41 eV, 12% of their mean size", "signs": "agree"}, "energy_over_that_at_5.0_Å_eV": {"rev-vdW-DF2": 0.2, "RPBE": 0.26, "BEEF-vdW": 0.16, "r²SCAN+rVV10": 0.37, "range": "0.21 eV, 85% of their mean size", "signs": "agree"}, "in_rev-vdW-DF2": {"move_off_the_site_Å": 0.26, "height_over_the_clean_face's_outermost_atoms_Å": 0.26, "nearest_neighbours_Å": {"Ti": [2.48, 2.6, 2.64, 2.74, 2.84], "Si": [2.52]}, "bader_charge_e": -1.01, "largest_move_of_a_film_atom_Å": 0.19, "it_and_its_neighbours_Å": "W 0.00 0.00 0.26; Ti -2.17 -0.96 -0.44; Si 0.93 2.12 -0.74; Ti 2.51 0.07 -0.42; Ti 0.58 -2.33 -0.83; Ti 0.06 0.14 -2.48; Ti -1.63 2.05 -0.83"}}, {"site_under_the_outermost_atoms_Å": 0.7, "the_guest_lies": "in the site", "formation_energy_eV": {"rev-vdW-DF2": 2.97, "RPBE": 2.99, "BEEF-vdW": 3.09, "r²SCAN+rVV10": 3.33, "range": "0.36 eV, 12% of their mean size", "signs": "agree"}, "energy_over_that_at_5.0_Å_eV": {"rev-vdW-DF2": -0.19, "RPBE": -0.12, "BEEF-vdW": -0.16, "r²SCAN+rVV10": -0.09, "range": "0.10 eV, 71% of their mean size", "signs": "agree"}, "in_rev-vdW-DF2": {"move_off_the_site_Å": 0.09, "height_over_the_clean_face's_outermost_atoms_Å": -0.58, "nearest_neighbours_Å": {"Ti": [2.5, 2.54, 2.55, 2.58, 2.83, 2.97], "Si": [2.51, 2.55]}, "bader_charge_e": -0.99, "largest_move_of_a_film_atom_Å": 0.16, "it_and_its_neighbours_Å": "W 0.00 0.00 -0.58; Ti 1.57 -1.93 -0.41; Si -2.38 0.41 0.10; Ti 2.25 1.13 -0.85; Ti -0.72 2.44 -0.42; Si 0.20 1.57 -2.57; Ti -1.55 -2.05 -0.82; Ti 0.83 -0.93 -3.12; Ti -2.10 0.40 -2.64"}}, {"site_under_the_outermost_atoms_Å": 3.4, "the_guest_lies": "in the site", "formation_energy_eV": {"rev-vdW-DF2": 3.08, "RPBE": 3.05, "BEEF-vdW": 3.19, "r²SCAN+rVV10": 3.34, "range": "0.29 eV, 9% of their mean size", "signs": "agree"}, "energy_over_that_at_5.0_Å_eV": {"rev-vdW-DF2": -0.09, "RPBE": -0.07, "BEEF-vdW": -0.06, "r²SCAN+rVV10": -0.07, "range": "0.03 eV, of values near zero", "signs": "agree"}, "in_rev-vdW-DF2": {"move_off_the_site_Å": 0.34, "height_over_the_clean_face's_outermost_atoms_Å": -3.44, "nearest_neighbours_Å": {"Si": [2.52, 2.55, 3.0], "Ti": [2.52, 2.55, 2.56, 2.56, 2.65, 2.8, 3.0]}, "bader_charge_e": -1.03, "largest_move_of_a_film_atom_Å": 0.27, "it_and_its_neighbours_Å": "W 0.00 0.00 -3.44; Si -0.71 -2.24 -2.53; Ti 0.19 1.06 -5.72; Ti -0.38 2.36 -2.58; Si 1.77 -1.02 -4.96; Ti 0.15 -0.30 -0.91; Ti -2.51 -0.29 -3.01; Ti 2.49 0.86 -3.14; Ti -0.51 -2.19 -5.12; Ti 1.87 -2.21 -2.66; Si -2.05 -0.25 -5.62"}}, {"site_under_the_outermost_atoms_Å": 5.0, "the_guest_lies": "in the site", "formation_energy_eV": {"rev-vdW-DF2": 3.16, "RPBE": 3.12, "BEEF-vdW": 3.25, "r²SCAN+rVV10": 3.41, "range": "0.29 eV, 9% of their mean size", "signs": "agree"}, "in_rev-vdW-DF2": {"move_off_the_site_Å": 0.37, "height_over_the_clean_face's_outermost_atoms_Å": -4.74, "nearest_neighbours_Å": {"Ti": [2.54, 2.54, 2.56, 2.69, 2.72, 2.73, 3.03], "Si": [2.54, 2.54, 2.88]}, "bader_charge_e": -0.94, "largest_move_of_a_film_atom_Å": 0.33, "it_and_its_neighbours_Å": "W 0.00 0.00 -4.74; Ti -1.71 1.63 -5.66; Ti 1.68 1.83 -5.25; Si 2.19 -0.80 -5.74; Si -0.23 -2.08 -3.30; Ti -1.02 0.40 -2.43; Ti -2.19 -1.52 -5.09; Ti 0.15 -0.33 -7.43; Ti 2.02 -0.88 -3.12; Si 1.32 1.52 -2.68; Ti 0.64 -2.84 -5.59"}}], "run_times": ["rev-vdW-DF2 single points on a crystal at several volumes in VASP, 3 runs (1 to 8 atoms): 395 to 549 s each on 16 vCPUs (AMD EPYC, Intel Xeon).", "RPBE single points on a crystal at several volumes in VASP, 3 runs (1 to 8 atoms): 21 to 211 s each on 16 vCPUs (AMD EPYC, Intel Xeon).", "BEEF-vdW single points on a crystal at several volumes in VASP, 3 runs (1 to 8 atoms): 228 to 566 s each on 16 vCPUs (AMD EPYC, Intel Xeon).", "r²SCAN+rVV10 single points on a crystal at several volumes in VASP, 3 runs (1 to 8 atoms): 94 to 863 s each on 16 vCPUs (AMD EPYC).", "a search with the learned potential PET-MAD, 5 runs (80 atoms): 40 to 83 s each on 16 vCPUs (AMD EPYC, Intel Xeon).", "rev-vdW-DF2 relaxation of a slab in VASP, with the learned potential PET-MAD choosing the steps, 7 runs (80 atoms): 627 to 1,437 s each on 16 vCPUs (AMD EPYC, Intel Xeon).", "rev-vdW-DF2 single point on a slab in VASP, with Bader's charges by critic2, 6 runs (80 atoms): 1,018 to 4,116 s each on 16 vCPUs (AMD EPYC, Intel Xeon).", "RPBE, BEEF-vdW and r²SCAN+rVV10 single points on a slab in VASP, 5 runs (80 atoms): 4,957 to 9,163 s each on 16 vCPUs (AMD EPYC, Intel Xeon).", "rev-vdW-DF2 test for spin in VASP, 5 runs (80 atoms): 1,394 to 2,429 s each on 16 vCPUs (AMD EPYC)."]}